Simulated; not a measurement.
{"property": "adsorption energy", "adsorbate": "BuSH", "adsorbate_name": "butanethiol", "adsorbate_formula": "C4H10S", "surface": "Mo(110), with half a layer of O in threefold hollows (2×1)", "series": ["Adsorption of H2S and the thiols, RSH, on Mo(110), with half a layer of O in threefold hollows (2×1), changing the group R", "Adsorption of butyl compounds, BuX, on Mo(110), with half a layer of O in threefold hollows (2×1), changing the head group X", "Adsorption of BuSH on metals with adsorbed O, changing the metal, with its usual cover of O", "Adsorption of BuSH on the metals, nitrides and oxides that meet in selective deposition, changing the surface"], "definition": "The energy of the slab with one adsorbate, less those of the relaxed clean slab and the free adsorbate, so that a negative one means binding. It has no zero-point, thermal or spin–orbit term.", "method": "Plane-wave PAW DFT, with a dipole correction and Gaussian smearing of 0.2 eV, extrapolated to none. r²SCAN+rVV10 relaxed the slabs at a cutoff of 570 eV with a Γ-centred 3×3 mesh. rev-vdW-DF2 and vdW-DF2 each relaxed the lowest structure and its references again, with no search of its own (so a looser form may be lower in it) and with the slab scaled to its own lattice, at 510 eV (570 for vdW-DF2). The free adsorbate is in a box, at Γ with 0.01 eV of smearing, relaxed from a conformer that the learned potential OrbMol chose. The DFT code's cutoffs are the middle of a smooth edge, and its single points have its search for lower electronic states. The slab's runs have no spin.", "slab": "The slab was cut from the bulk crystal, with 4 atomic layers. The lowest 2 are held at the bulk's places. Its cell has 64 Mo and 8 O, and one adsorbate on one side, which is 0.89 per nm².", "search": "The learned potential PET-MAD with D3 and another learned potential proposed poses from 240 starts and 48 further moves. DFT took a few steps in 13 trials, and went on to relax 7. The search was for the whole molecule, and didn't look for its reactions, whose products may lie much lower. Starts were put in contact, so a barrier may lie between the gas and a structure here.", "known_errors": "This sort of face wasn't checked against measurements. On others r²SCAN+rVV10 mostly bound small adsorbates too strongly, with mean errors of 23% for atoms, radicals and CO on bare metals, 31% for other molecules there and 41% on bare conducting compounds. Against the RPA on its own structures, on Cu, Ru, Mo and TiN, r²SCAN+rVV10 bound molecules more strongly by 0.42 eV on average (44%, in 38 cases), and atoms and radicals by 0.45 eV (12%, in 17). rev-vdW-DF2 did so by 21% and 13%. In 70 random cases, two searches that were at least as thorough as this one differed by over 0.05 eV in five (by up to 1.2 eV, or about 50%), and in a sixth only one of them found a minimum with the molecule whole. So a lower structure is missed in a few per cent or more. In 25 cases, 1.3 to 2 times the area moved the energy by 0.02 eV on average (1%), and 0.19 at most. On ten metallic faces two more held layers moved CO's and O's energies by 0.06 eV on average (2%), and by 0.13 at most.", "notes": ["The pattern of O is borrowed from W(110)."], "adsorption_energy_eV": {"r²SCAN+rVV10": -1.45, "rev-vdW-DF2": -1.3, "vdW-DF2": -0.96}, "agreement": "The 3 functionals agree on the sign. They span 0.49 eV, or 34% of r²SCAN+rVV10's value.", "lower_product_from_another_start": {"about": "So in r²SCAN+rVV10 the whole adsorbate is at best metastable. The barrier to this wasn't calculated and may be high, and other products may lie lower.", "binding": "It is split into C4H9S (bonded to the surface's Mo) and H (bonded to the surface's Mo). Within the adsorbate 1 S–H bond opened.", "energy_from_the_same_zero_eV": {"r²SCAN+rVV10": -2.54, "rev-vdW-DF2": -2.32, "vdW-DF2": -1.52}}, "log10_of_the_desorption_rate_per_s": {"about": "Only an estimate, which takes the binding energy for the barrier. Its prefactor of 1e16 per second is assumed, and could be off by two or three powers of ten. Each 0.1 eV of error in the energy is about another, and r²SCAN+rVV10 mostly binds too strongly, so the true rate is probably higher, and may lie outside the range. A reaction may come first.", "150 °C": {"r²SCAN+rVV10": -1, "range_over_the_functionals": [-1, 5]}, "300 °C": {"r²SCAN+rVV10": 3, "range_over_the_functionals": [3, 8]}}, "in_r²SCAN+rVV10": {"geometry": {"about": "A bond here is a distance within 0.4 Å of the sum of two covalent radii, or 0.3 Å with H.", "binding": "Its S is bonded to 1 Mo of the surface.", "bonds_to_the_surface": {"adsorbate S (which had bonds to 1 C and 1 H) to surface Mo (which had 1 O among its neighbours)": {"ang": [2.59], "bond_index_ICOBI": [0.36]}}, "height_of_its_lowest_S_over_the_outermost_O_ang": 1.44, "its_most_changed_bonds_free_and_adsorbed_ang": {"S–C": [[1.82, 1.835]], "C–H": [[1.096, 1.106], [1.092, 1.097], [1.094, 1.096], [1.095, 1.096]]}, "angles_free_and_adsorbed_deg": {"at its bonded S": [[96.6], [98.9]]}, "largest_move_in_the_slab_but_for_H_ang": {"Mo": 0.14}, "shortest_distance_to_its_periodic_images_ang": 5.12}, "parts_of_the_energy_eV": {"straining_the_slab": 0.16, "straining_the_adsorbate": 0.05, "between_its_periodic_images_without_the_slab": -0.01, "joining_the_two_in_those_shapes": -1.65}, "rVV10's_term_within_the_whole_eV": -0.58, "bader_charges_e": {"net_on_the_adsorbate's_atoms": 0.12, "at_its_closest_bonds_before_and_after": {"adsorbate S (which had bonds to 1 C and 1 H)": [0.0, -0.05], "surface Mo (which had 1 O among its neighbours)": [0.37, 0.47]}}, "dipole_of_the_free_adsorbate_debye": 1.87, "work_function_clean_and_covered_eV": [5.17, 4.11], "d_band_centre_of_the_clean_site_from_the_fermi_level_eV": {"Mo": -0.37}, "other_relaxed_structures": [{"binding": "Its S is bonded to 1 Mo of the surface.", "closest_bonds": ["adsorbate S (which had bonds to 1 C and 1 H) to surface Mo (which had 1 O among its neighbours), 2.59 Å"], "energy_from_the_same_zero_eV": -1.42}, {"binding": "Its S is bonded to 2 Mo of the surface.", "closest_bonds": ["adsorbate S (which had bonds to 1 C and 1 H) to surface Mo (which had 1 O among its neighbours), 2.45 Å", "adsorbate S (which had bonds to 1 C and 1 H) to surface Mo (which had 2 O among its neighbours), 2.51 Å"], "energy_from_the_same_zero_eV": -1.4}], "structure": {"about": "In Å, from the slab's nearest atom, with z along the outward normal.", "cell_ang": [[10.891, 0.0, 0.0], [-3.63, 10.268, 0.0], [0.0, 0.0, 29.0]], "adsorbate": ["C 0.54 6.35 2.64", "C 1.71 5.39 2.83", "C 1.44 4.03 2.21", "C 2.61 3.08 2.37", "S 2.46 1.51 1.44", "H 0.34 6.50 1.58", "H -0.37 5.96 3.09", "H 0.76 7.33 3.08", "H 1.93 5.27 3.90", "H 2.61 5.81 2.37", "H 0.52 3.59 2.61", "H 1.24 4.18 1.13", "H 2.76 2.80 3.41", "H 3.54 3.52 1.99", "H 1.15 1.28 1.62"], "nearest_atoms_of_the_slab": ["O 0.00 0.00 0.00", "O 4.66 2.63 0.04", "Mo 2.23 4.33 -1.21", "O 3.66 5.14 -0.01", "Mo 3.11 1.72 -1.06", "Mo -0.37 4.21 -1.14", "Mo 0.51 1.64 -1.14", "O -0.89 2.58 0.00", "Mo 1.32 6.89 -1.19", "O -1.80 5.15 0.00", "O 2.73 7.71 0.01", "Mo -1.28 6.78 -1.13", "Mo 1.43 -0.94 -1.13", "Mo 5.08 4.21 -1.14", "O 5.46 0.01 0.01", "O -2.71 7.71 0.00", "Mo 4.04 -0.81 -1.19"]}}, "as_the_other_functionals_relaxed_it": {"rev-vdW-DF2": {"lattice_longer_by_percent": 0.1, "bond_from_its_S_to_Mo_ang": 2.6}, "vdW-DF2": {"lattice_longer_by_percent": 2.7, "bond_from_its_S_to_Mo_ang": 2.77}}, "orbital_levels_from_the_vacuum_eV": {"about": "An empty level within 1.2 eV of the vacuum is left out.", "r²SCAN+rVV10": {"free_adsorbate": {"highest_filled": -5.72}}}, "runs_below": "They are those on the slab with its adsorbate, and any that ran out of memory. The references' had like inputs, and are left out with their warnings. The first steps were stopped after six on purpose, which the DFT code can call a failure.", "run_times": ["relaxations with a learned potential, and not DFT (87 atoms): 30 s on one shared H100.", "search for poses with the learned potential PET-MAD-S 1.6.0 and D3 (87 atoms): 1,280 s on 16 vCPUs (AMD EPYC).", "r²SCAN+rVV10 first steps from several poses in the DFT code, 4 runs (87 atoms): 1,620 to 2,675 s each on 8 vCPUs (AMD EPYC).", "r²SCAN+rVV10 relaxation, 7 runs (87 atoms): 253 to 2,263 s each on 8 vCPUs (AMD EPYC).", "r²SCAN+rVV10 single point, 4 runs (87 atoms): 239 to 472 s each on 16 vCPUs (AMD EPYC).", "run in the DFT code that needed more memory, 3 runs: 109 to 353 s each on 8 vCPUs (AMD EPYC).", "rev-vdW-DF2 relaxation, 2 runs (87 atoms): 573 to 803 s each on 8 vCPUs (AMD EPYC).", "rev-vdW-DF2 single point, 2 runs (87 atoms): 79 to 89 s each on 16 vCPUs (AMD EPYC).", "vdW-DF2 relaxation, 2 runs (87 atoms): 802 to 871 s each on 16 vCPUs (AMD EPYC).", "vdW-DF2 single point, 2 runs (87 atoms): 105 to 110 s each on 16 vCPUs (AMD EPYC)."]}